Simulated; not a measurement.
{"formula": "Cr3Co2Ga2", "space_group": "R3m", "property": "altermagnetism and spin splitting", "method": {"name": "r²SCAN", "program": "dft", "known_error": "Its classing of a given order agreed with a second analysis for all 137 antiferromagnets in our tests, so it is as sure as the calculated order and structure."}, "notes": ["The remaining notes are on the crystal's structure and ground state.", "r²SCAN puts the magnetic metals Cr, Fe and Co too low in energy beside many of their compounds, so one that has been made can seem unstable, most of all where that element is among its competing phases.", "r²SCAN can give a metal moments that are too large, or that the real one lacks, and can choose the wrong order.", "r²SCAN's large moments on Cr made several metals' volumes over 5% too large in our tests."], "caution": "The crystal's structure or ground state is in some doubt; see the notes after the results.", "structure": {"cell": {"a": 4.093, "c": 18.027}, "sites": [["Cr", "3a", 0, 0, 0], ["Cr", "3a", 0, 0, 0.2768], ["Cr", "3a", 0, 0, 0.5703], ["Co", "3a", 0, 0, 0.1387], ["Co", "3a", 0, 0, 0.711], ["Ga", "3a", 0, 0, 0.4196], ["Ga", "3a", 0, 0, 0.8501]], "relaxed_in": "r²SCAN", "starting_structure": "a calculated one from the Open Quantum Materials Database"}, "values": {"is_altermagnet": false, "largest_spin_moment_within_a_sphere_μB": 2.64}, "ground_state": {"method": "r²SCAN", "program": "dft", "energy_above_hull_meV_per_atom": 71, "magnetic_order": "antiferromagnetic", "kind_of_order_is_decided_in_this_method": false}, "notes_on_the_results": {"notes": ["In the calculated order, spins are opposed in all of the Cr2–Cr3 pairs at 2.47 Å and in none of the Co1–Cr2 pairs at 2.49 Å. An element's sites are numbered as they come in the structure. The real crystal's pattern can be another.", "It isn't an altermagnet, since a translation takes one spin's atoms to the other's, which makes the two spins' bands the same at every k-point. None of the orders that were searched is one.", "The remaining notes are on the crystal's structure and ground state.", "The magnetic order is undecided, since the lowest states are too close to rank with confidence."]}}